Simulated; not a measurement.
{"series": "Selective deposition: a molecule's loss from a layer of SiPh(OMe)₃ [trimethoxy(phenyl)silane] on bare W(110), by each co-reactant", "what_changes": "the co-reactant", "about": "These values are gathered from the members' own records, and the series may have further members that aren't given here. A pair of members is compared in the methods that have both. The methods disagree on it if two put it in opposite orders, each by more than any stated margin, and it's otherwise too close to tell if one is within that margin. Signs are counted likewise. A percentage is null where the mean size is within the margin. Agreement between methods doesn't show that they're right.", "quantities": [{"quantity": "the energy of the fastest reaction's top, from the reactants, in eV", "methods_and_checks": ["Each member is the first loss from one small, full layer, of a molecule from its better-held half (or of the nearest pairs, for a disulfide). A molecule's going back as it came is left out of the losses by heat. Which sorts were searched depends on what lies near those molecules, such as a proton of the face's, so a difference between members may be their packings' doing. A lower path, or another reaction altogether, may exist. Plane-wave PAW DFT on slabs in the DFT code. Learned potentials proposed the structures, r²SCAN+rVV10 converged them, and any other method is a single point on those. Energies have no zero-point terms. The fastest of the searched reactions is taken for each member, by transition-state theory at 250 °C and 10 Pa, so its sort can change along the series. No rate can exceed the gas's collisions with a site. A star marks what is bound to the surface, and an amorphous face is one small patch, whose sites may not be typical. A product can fall back until its by-product leaves, or until a further step uses it up, which is assumed to take a second. An H atom that splits off an arriving molecule on a metal is assumed not to return. This method's transition states missed our check against measurements: r²SCAN+rVV10 put 18 of 19, mostly of small molecules on silicon and metals, lower against the gas than experiments do, and was off by 0.38 eV on average (76% of their mean size, or 3.7 decades in a rate at 250 °C), and rev-vdW-DF2 by 0.30 eV (59%). A second check judged r²SCAN+rVV10's mean errors by pass marks that we fixed beforehand. Its measurements are mostly of small molecules, and its desorptions mostly of weakly bound ones, near 200 K. The 55 free-energy barriers to desorption from metals were 22% off, mostly too high, which passes, but is no better than guessing one value for all (rev-vdW-DF2 was 30% off, mostly too low, and misses). Without Au and Ag r²SCAN+rVV10's error is 32%, which would miss. The 31 on bare oxides and graphite were 18% off, which passes (rev-vdW-DF2 was 29% off, and misses). The 20 prefactors of desorption were 1.5 decades off, mostly too high, which only just passes, but is no better than guessing one value for all. The 16 free-energy barriers to a first reaction on metals were 26% off, mostly too low, which misses (rev-vdW-DF2 was 26% off, mostly too low, and misses). The 14 free-energy barriers to a layer's decomposition on metals were 51% off, mostly too high, which misses, and is no better than guessing one value for all (rev-vdW-DF2 was 50% off, and misses). The worst was four times too high, in a perfect layer that left its fragments no free site, and 3 more layers gave no value. The 10 chances that a precursor reacts at a collision were 4.2 decades off, too high in 8, which misses, and is no better than guessing one value for all (rev-vdW-DF2 was 4.0 decades off, too high in 8, and misses). About half of those references are our estimates from the dose that saturates a face, whereas the calculation is for its best site. The 12 chances that H₂ or CH₄ reacts at a collision with a metal were 1.6 decades off, too high in 12, which passes (rev-vdW-DF2 was 1.0 decades off, too high in 10, and passes). The 43 full layers' densities were 27% off, which misses. On metals the outcome was right for 42 of 43 molecules that react on heating, and 18 of 27 that leave whole, which misses. Another 5 of its slowest cases hadn't ended. No rate was checked for a precursor of Mo, Ru or Hf, on a native oxide, or for any precursor on a layer. These are calculated steps on ideal slabs, and no forecast of whether or where a film grows, even where the methods agree. A rule that we built on such steps called 22 of 50 published cases of selective deposition rightly (44%), where always saying “no selectivity” gets 25."], "members": [{"member": "H₂ [hydrogen]", "note": "C₉H₁₃O₃Si* + H₂ → SiPh(OMe)₃ + H*. In r²SCAN+rVV10 its products lie 2.23 eV above that top, which can matter more to its rate. Its cell is the wider one. The layer is crowded, in that its weakest molecule gains 0.8 eV less than a lone one in r²SCAN+rVV10. Any one molecule's loss can relieve that, so a fast loss may only thin the layer. Of the layer's molecules, 1 broke further as it was packed. Only the others were tried, and the best held of those where the better-held half has none.", "r²SCAN+rVV10": 0.38, "rev-vdW-DF2": 0.41, "optB88-vdW": 0.42}, {"member": "H₂O [water]", "note": "C₉H₁₃O₃Si* + H₂O → SiPh(OMe)₃ + OH*. A stretch of its way has no located saddle, and a higher one may lie there. In r²SCAN+rVV10 its products lie 2.18 eV above that top, which can matter more to its rate. Its cell is the wider one. The face has rearranged under the bound molecule, in that 1 of its W–O bonds parted. The binding includes that, and no barrier to it was searched for. The layer is crowded, in that its weakest molecule gains 0.8 eV less than a lone one in r²SCAN+rVV10. Any one molecule's loss can relieve that, so a fast loss may only thin the layer. Of the layer's molecules, 1 broke further as it was packed. Only the others were tried, and the best held of those where the better-held half has none.", "r²SCAN+rVV10": -0.04, "rev-vdW-DF2": 0.05, "optB88-vdW": 0.06}], "agreement": {"margin": 0.03, "all methods": {"on_each_member's_sign": {"agree": 1, "disagree": 1}, "on_each_pair's_order": {"agree": 1, "disagree": 0}}, "rev-vdW-DF2 against r²SCAN+rVV10": {"on_each_member's_sign": {"agree": 1, "disagree": 1}, "on_each_pair's_order": {"agree": 1, "disagree": 0}, "mean_difference": 0.06, "mean_absolute_difference_as_percent_of_the_mean_size": 28.6, "mean_absolute_difference_in_changes_between_members_as_percent_of_their_mean_size": 14.3}, "optB88-vdW against r²SCAN+rVV10": {"on_each_member's_sign": {"agree": 1, "disagree": 1}, "on_each_pair's_order": {"agree": 1, "disagree": 0}, "mean_difference": 0.07, "mean_absolute_difference_as_percent_of_the_mean_size": 33.3, "mean_absolute_difference_in_changes_between_members_as_percent_of_their_mean_size": 14.3}}}, {"quantity": "the fastest reaction's barrier from the bound molecule, in eV", "methods_and_checks": ["Each member is the first loss from one small, full layer, of a molecule from its better-held half (or of the nearest pairs, for a disulfide). A molecule's going back as it came is left out of the losses by heat. Which sorts were searched depends on what lies near those molecules, such as a proton of the face's, so a difference between members may be their packings' doing. A lower path, or another reaction altogether, may exist. Plane-wave PAW DFT on slabs in the DFT code. Learned potentials proposed the structures, r²SCAN+rVV10 converged them, and any other method is a single point on those. Energies have no zero-point terms. The fastest of the searched reactions is taken for each member, by transition-state theory at 250 °C and 10 Pa, so its sort can change along the series. No rate can exceed the gas's collisions with a site. A star marks what is bound to the surface, and an amorphous face is one small patch, whose sites may not be typical. A product can fall back until its by-product leaves, or until a further step uses it up, which is assumed to take a second. An H atom that splits off an arriving molecule on a metal is assumed not to return. This method's transition states missed our check against measurements: r²SCAN+rVV10 put 18 of 19, mostly of small molecules on silicon and metals, lower against the gas than experiments do, and was off by 0.38 eV on average (76% of their mean size, or 3.7 decades in a rate at 250 °C), and rev-vdW-DF2 by 0.30 eV (59%). A second check judged r²SCAN+rVV10's mean errors by pass marks that we fixed beforehand. Its measurements are mostly of small molecules, and its desorptions mostly of weakly bound ones, near 200 K. The 55 free-energy barriers to desorption from metals were 22% off, mostly too high, which passes, but is no better than guessing one value for all (rev-vdW-DF2 was 30% off, mostly too low, and misses). Without Au and Ag r²SCAN+rVV10's error is 32%, which would miss. The 31 on bare oxides and graphite were 18% off, which passes (rev-vdW-DF2 was 29% off, and misses). The 20 prefactors of desorption were 1.5 decades off, mostly too high, which only just passes, but is no better than guessing one value for all. The 16 free-energy barriers to a first reaction on metals were 26% off, mostly too low, which misses (rev-vdW-DF2 was 26% off, mostly too low, and misses). The 14 free-energy barriers to a layer's decomposition on metals were 51% off, mostly too high, which misses, and is no better than guessing one value for all (rev-vdW-DF2 was 50% off, and misses). The worst was four times too high, in a perfect layer that left its fragments no free site, and 3 more layers gave no value. The 10 chances that a precursor reacts at a collision were 4.2 decades off, too high in 8, which misses, and is no better than guessing one value for all (rev-vdW-DF2 was 4.0 decades off, too high in 8, and misses). About half of those references are our estimates from the dose that saturates a face, whereas the calculation is for its best site. The 12 chances that H₂ or CH₄ reacts at a collision with a metal were 1.6 decades off, too high in 12, which passes (rev-vdW-DF2 was 1.0 decades off, too high in 10, and passes). The 43 full layers' densities were 27% off, which misses. On metals the outcome was right for 42 of 43 molecules that react on heating, and 18 of 27 that leave whole, which misses. Another 5 of its slowest cases hadn't ended. No rate was checked for a precursor of Mo, Ru or Hf, on a native oxide, or for any precursor on a layer. These are calculated steps on ideal slabs, and no forecast of whether or where a film grows, even where the methods agree. A rule that we built on such steps called 22 of 50 published cases of selective deposition rightly (44%), where always saying “no selectivity” gets 25."], "members": [{"member": "H₂ [hydrogen]", "note": "C₉H₁₃O₃Si* + H₂ → SiPh(OMe)₃ + H*. In r²SCAN+rVV10 its products lie 2.23 eV above that top, which can matter more to its rate. Its cell is the wider one. The layer is crowded, in that its weakest molecule gains 0.8 eV less than a lone one in r²SCAN+rVV10. Any one molecule's loss can relieve that, so a fast loss may only thin the layer. Of the layer's molecules, 1 broke further as it was packed. Only the others were tried, and the best held of those where the better-held half has none.", "r²SCAN+rVV10": 0.48, "rev-vdW-DF2": 0.5, "optB88-vdW": 0.54}, {"member": "H₂O [water]", "note": "C₉H₁₃O₃Si* + H₂O → SiPh(OMe)₃ + OH*. A stretch of its way has no located saddle, and a higher one may lie there. In r²SCAN+rVV10 its products lie 2.18 eV above that top, which can matter more to its rate. Its cell is the wider one. The face has rearranged under the bound molecule, in that 1 of its W–O bonds parted. The binding includes that, and no barrier to it was searched for. The layer is crowded, in that its weakest molecule gains 0.8 eV less than a lone one in r²SCAN+rVV10. Any one molecule's loss can relieve that, so a fast loss may only thin the layer. Of the layer's molecules, 1 broke further as it was packed. Only the others were tried, and the best held of those where the better-held half has none.", "r²SCAN+rVV10": 0.87, "rev-vdW-DF2": 0.84, "optB88-vdW": 0.91}], "agreement": {"margin": 0.03, "all methods": {"on_each_member's_sign": {"agree": 2, "disagree": 0}, "on_each_pair's_order": {"agree": 1, "disagree": 0}}, "rev-vdW-DF2 against r²SCAN+rVV10": {"on_each_member's_sign": {"agree": 2, "disagree": 0}, "on_each_pair's_order": {"agree": 1, "disagree": 0}, "mean_difference": -0.005, "mean_absolute_difference_as_percent_of_the_mean_size": 3.7, "mean_absolute_difference_in_changes_between_members_as_percent_of_their_mean_size": 12.8}, "optB88-vdW against r²SCAN+rVV10": {"on_each_member's_sign": {"agree": 2, "disagree": 0}, "on_each_pair's_order": {"agree": 1, "disagree": 0}, "mean_difference": 0.05, "mean_absolute_difference_as_percent_of_the_mean_size": 7.4, "mean_absolute_difference_in_changes_between_members_as_percent_of_their_mean_size": 5.1}}}, {"quantity": "the fastest reaction's effective free-energy barrier G at 250 °C and 10 Pa, in eV, such that its rate for a site is (kT/h) exp(−G/kT)", "methods_and_checks": ["Each member is the first loss from one small, full layer, of a molecule from its better-held half (or of the nearest pairs, for a disulfide). A molecule's going back as it came is left out of the losses by heat. Which sorts were searched depends on what lies near those molecules, such as a proton of the face's, so a difference between members may be their packings' doing. A lower path, or another reaction altogether, may exist. Plane-wave PAW DFT on slabs in the DFT code. Learned potentials proposed the structures, r²SCAN+rVV10 converged them, and any other method is a single point on those. Energies have no zero-point terms. The fastest of the searched reactions is taken for each member, by transition-state theory at 250 °C and 10 Pa, so its sort can change along the series. No rate can exceed the gas's collisions with a site. A star marks what is bound to the surface, and an amorphous face is one small patch, whose sites may not be typical. A product can fall back until its by-product leaves, or until a further step uses it up, which is assumed to take a second. An H atom that splits off an arriving molecule on a metal is assumed not to return. This method's transition states missed our check against measurements: r²SCAN+rVV10 put 18 of 19, mostly of small molecules on silicon and metals, lower against the gas than experiments do, and was off by 0.38 eV on average (76% of their mean size, or 3.7 decades in a rate at 250 °C), and rev-vdW-DF2 by 0.30 eV (59%). A second check judged r²SCAN+rVV10's mean errors by pass marks that we fixed beforehand. Its measurements are mostly of small molecules, and its desorptions mostly of weakly bound ones, near 200 K. The 55 free-energy barriers to desorption from metals were 22% off, mostly too high, which passes, but is no better than guessing one value for all (rev-vdW-DF2 was 30% off, mostly too low, and misses). Without Au and Ag r²SCAN+rVV10's error is 32%, which would miss. The 31 on bare oxides and graphite were 18% off, which passes (rev-vdW-DF2 was 29% off, and misses). The 20 prefactors of desorption were 1.5 decades off, mostly too high, which only just passes, but is no better than guessing one value for all. The 16 free-energy barriers to a first reaction on metals were 26% off, mostly too low, which misses (rev-vdW-DF2 was 26% off, mostly too low, and misses). The 14 free-energy barriers to a layer's decomposition on metals were 51% off, mostly too high, which misses, and is no better than guessing one value for all (rev-vdW-DF2 was 50% off, and misses). The worst was four times too high, in a perfect layer that left its fragments no free site, and 3 more layers gave no value. The 10 chances that a precursor reacts at a collision were 4.2 decades off, too high in 8, which misses, and is no better than guessing one value for all (rev-vdW-DF2 was 4.0 decades off, too high in 8, and misses). About half of those references are our estimates from the dose that saturates a face, whereas the calculation is for its best site. The 12 chances that H₂ or CH₄ reacts at a collision with a metal were 1.6 decades off, too high in 12, which passes (rev-vdW-DF2 was 1.0 decades off, too high in 10, and passes). The 43 full layers' densities were 27% off, which misses. On metals the outcome was right for 42 of 43 molecules that react on heating, and 18 of 27 that leave whole, which misses. Another 5 of its slowest cases hadn't ended. No rate was checked for a precursor of Mo, Ru or Hf, on a native oxide, or for any precursor on a layer. These are calculated steps on ideal slabs, and no forecast of whether or where a film grows, even where the methods agree. A rule that we built on such steps called 22 of 50 published cases of selective deposition rightly (44%), where always saying “no selectivity” gets 25."], "members": [{"member": "H₂ [hydrogen]", "note": "C₉H₁₃O₃Si* + H₂ → SiPh(OMe)₃ + H*. In r²SCAN+rVV10 its products lie 2.23 eV above that top, which can matter more to its rate. In r²SCAN+rVV10 that rate is 10^-17.0 s⁻¹. Its cell is the wider one. The layer is crowded, in that its weakest molecule gains 0.8 eV less than a lone one in r²SCAN+rVV10. Any one molecule's loss can relieve that, so a fast loss may only thin the layer. Of the layer's molecules, 1 broke further as it was packed. Only the others were tried, and the best held of those where the better-held half has none.", "r²SCAN+rVV10": 3.12, "rev-vdW-DF2": 2.54, "optB88-vdW": 2.41}, {"member": "H₂O [water]", "note": "C₉H₁₃O₃Si* + H₂O → SiPh(OMe)₃ + OH*. A stretch of its way has no located saddle, and a higher one may lie there. In r²SCAN+rVV10 its products lie 2.18 eV above that top, which can matter more to its rate. In r²SCAN+rVV10 that rate is 10^-13.5 s⁻¹. Its cell is the wider one. The face has rearranged under the bound molecule, in that 1 of its W–O bonds parted. The binding includes that, and no barrier to it was searched for. The layer is crowded, in that its weakest molecule gains 0.8 eV less than a lone one in r²SCAN+rVV10. Any one molecule's loss can relieve that, so a fast loss may only thin the layer. Of the layer's molecules, 1 broke further as it was packed. Only the others were tried, and the best held of those where the better-held half has none.", "r²SCAN+rVV10": 2.75, "rev-vdW-DF2": 2.17, "optB88-vdW": 2.04}], "agreement": {"margin": 0.05, "all methods": {"on_each_member's_sign": {"agree": 2, "disagree": 0}, "on_each_pair's_order": {"agree": 1, "disagree": 0}}, "rev-vdW-DF2 against r²SCAN+rVV10": {"on_each_member's_sign": {"agree": 2, "disagree": 0}, "on_each_pair's_order": {"agree": 1, "disagree": 0}, "mean_difference": -0.58, "mean_absolute_difference_as_percent_of_the_mean_size": 19.8, "mean_absolute_difference_in_changes_between_members_as_percent_of_their_mean_size": 0.0}, "optB88-vdW against r²SCAN+rVV10": {"on_each_member's_sign": {"agree": 2, "disagree": 0}, "on_each_pair's_order": {"agree": 1, "disagree": 0}, "mean_difference": -0.71, "mean_absolute_difference_as_percent_of_the_mean_size": 24.2, "mean_absolute_difference_in_changes_between_members_as_percent_of_their_mean_size": 0.0}}}]}